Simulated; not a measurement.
{"formula": "ZrCuGeAs", "space_group": "P4/nmm", "property": "plasma frequency and Fermi velocity", "method": {"name": "r²SCAN", "program": "The DFT code and BoltzTraP2 26.3.1", "known_error": "In our tests on 28 metals, its plasma frequencies missed the measured ones by 13% in the median and were mostly too high, most of all in the magnets Fe and FeSn, at 1.7 and 2.6 times the measured."}, "notes": ["BoltzTraP2 interpolated the bands from 2394 irreducible k-points. The sums over the Fermi surface are at 300 K, without spin–orbit coupling. The plasma frequency is Drude's, unscreened. All electrons are taken to have one mean free path λ, which isn't calculated. Correlations that make electrons heavier are left out."], "caution": "Some of these results are doubtful; see the notes after them.", "structure": {"origin_choice": 2, "cell": {"a": 3.712, "c": 9.669}, "sites": [["Zr", "2c", 0.25, 0.25, 0.2733], ["Cu", "2a", 0.75, 0.25, 0], ["Ge", "2b", 0.75, 0.25, 0.5], ["As", "2c", 0.25, 0.25, 0.8262]], "relaxed_in": "r²SCAN", "starting_structure": "a calculated one from the Materials Project"}, "values": {"plasma_frequency_eV": 3.17, "rms_fermi_velocity_1e5_m_per_s": 7.25, "resistivity_times_mean_free_path_1e-16_ohm_m2": 37.4, "lowest_plasma_frequency_eV": 1.79, "highest_plasma_frequency_eV": 3.67, "resistivity_times_mean_free_path_along_best_axis_1e-16_ohm_m2": 29.3, "resistivity_times_mean_free_path_along_worst_axis_1e-16_ohm_m2": 83.2}, "ground_state": {"method": "r²SCAN", "program": "dft", "energy_above_hull_meV_per_atom": 2, "magnetic_order": "none"}, "notes_on_the_results": {"notes": ["The plasma frequency is 3.67 eV in the ab plane and 1.79 along c, with a root mean square of 3.17.", "The resistivity times λ is 29.3 × 10⁻¹⁶ Ω m² in the ab plane and 83.2 along c, with a harmonic mean of 37.4.", "A check of the slopes at some points suggests that the interpolation makes the plasma frequency about 5% too high."]}, "run_times": {"this_property": ["r²SCAN single point with band energies, 2 runs (8 atoms, 324 k-points): 24 s (bands at 72 k-points) and 33 s (bands at 164 k-points) on 4 vCPUs (Intel Xeon).", "r²SCAN single point with band energies, 8 runs (8 atoms, 324 k-points): from 8 s (bands at 320 k-points) to 55 s (bands at 1,197 k-points) on 16 vCPUs, summing to 3.5 min.", "BoltzTraP2, band interpolation and Boltzmann transport, 5 runs (8 atoms, 4 bands): from 5 s (72 irreducible k-points) to 49 s (2,394 irreducible k-points) on 4 vCPUs (AMD EPYC), summing to 76 s.", "Together these used 64 vCPU-minutes."]}}